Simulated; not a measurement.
{"fragment": "WOCl3", "formula": "WOCl3", "face": "tetragonal WSi₂(112)", "about": "Part of a network of reactions for the thermal atomic layer deposition of WSi2 on itself. The slab was cut from the crystal at rev-vdW-DF2's lattice (a = 3.226, c = 7.858 Å), and is 8.4 Å thick, with its lowest 57% of atoms held and Si outermost. In rev-vdW-DF2 it had the lowest surface energy of 19 endings of 9 low-index faces that aren't polar, each in its smallest cell, at chemical potentials midway between those of the film's equilibria with its two neighbouring solids. In rev-vdW-DF2's tests of this slab with Cl, CO and an adatom, a finer k-mesh than the energies' moved an energy of adsorption by up to 0.005 eV (0.3%), a wider cell (where the site was the same) by 0.04 eV (2.4%), and more held layers by 0.09 eV (5.5%), where the percentages are of those energies' mean size. Its outer atoms shift off their symmetric places, in patterns that lie within 0.02 eV a cell of one another. The film is taken to be this form of the crystal, though it may grow in another, or be amorphous.", "method": "Plane-wave PAW DFT. rev-vdW-DF2 made the structures and vibrations, from starts that learned potentials proposed, and r²SCAN+rVV10, optB88-vdW and RPBE are single points on those structures. optB88-vdW is close kin to rev-vdW-DF2, so their agreement shows little, and RPBE has no dispersion, so it binds large fragments too weakly. A star marks what is adsorbed. Each fragment is alone in its cell on a clean face, where a film that grows is crowded and rough. Energies are electronic, with no zero-point energy unless they say so. The slab is W24Si60, with its lowest 48 atoms held, in a cell of 1.24 nm² by 25 Å, with a dipole correction. Its k-mesh is 2×2 shifted for structures and 3×3 for energies, which are extrapolated from a Gaussian smearing of 0.2 eV. Each energy had a search for lower electronic states. rev-vdW-DF2's also tested for a magnet, and the other methods have spin only where it found one. Free molecules and solids were relaxed in rev-vdW-DF2 too, in cells and meshes of their own, and each method has one cutoff for them and the slab. Atoms count as bonded within 1.22 times the sum of their covalent radii plus 0.1 Å, and hollows of different stacking aren't told apart. Wavenumbers are with the slab held still, so by the reduced mass the stretch of a bond to one of its atoms is too low, by up to about half where that atom is much the lighter.", "search": "The learned potential PET-MAD relaxed 112 starts, which were made by docking it at random sites. It then tried 96 changes to the lowest. Another learned potential relaxed 144 more starts. DFT relaxed 5 of the proposed structures.", "known_errors": ["Against 9 binding energies of H, O and small molecules on Ru, Rh and Ir, derived from measurements, the mean absolute error was 0.33 eV (29% of the mean size) in rev-vdW-DF2, 0.49 (43%) in r²SCAN+rVV10, 0.33 (29%) in optB88-vdW and 0.29 (25%) in RPBE. In rev-vdW-DF2, all of them were too strong. RPBE's error is mostly that of NH₃ and two alkanes, which it binds too weakly or not at all. In rev-vdW-DF2, 7 differences between them of over 0.2 eV (0.61 on average) were 25% off, and 100% had the right sign. So rev-vdW-DF2 missed our pass mark (0.2 eV and 25%, with differences under 50% off and 85% right in sign). Trends between faces are barely tested. No measured case had a halogen, a precursor or a large ligand, or was on Mo or a compound.", "In all 26 whole reactions that were checked against tabulated enthalpies (of metal halides, carbonyls and RuO₄), all four methods put the way from the gaseous precursor to the film too far uphill, by a mean 1.6 to 1.9 eV a molecule (47% to 57% of the mean size). Their spread doesn't show this error, and how it's shared among the steps is unknown.", "A random 75 early fragments were searched again, about three times as hard and from another seed. In rev-vdW-DF2 that found a state over 0.1 eV lower (3% of a mean formation energy) in 6 of them, by at most 0.8 eV. The larger ones among them had had about 50 to 65 starts on PET-MAD, where later ones have 112."], "first_starts_that_became_something_else_on_PET-MAD": {"WOCl2* + Cl*": 45, "WOCl* + 2 Cl*": 7, "WCl3* + O*": 1, "WCl2* + Cl* + O*": 1}, "adsorption_energy_eV": {"reaction": "WOCl3(g) → WOCl3*", "unpaired_electrons_in_the_gas": 1, "rev-vdW-DF2": -3.08, "r²SCAN+rVV10": -3.3, "optB88-vdW": -3.04, "RPBE": -1.39, "range": "1.91 eV, 71% of their mean size (0.26 eV without RPBE)", "signs": "agree"}, "formation_energy_eV": {"reaction": "W(solid) + 3 HCl(g) + H2O(g) → WOCl3* + 2.5 H2(g)", "rev-vdW-DF2": -3.31, "r²SCAN+rVV10": -3.5, "optB88-vdW": -3.62, "RPBE": -1.8, "range": "1.82 eV, 60% of their mean size (0.31 eV without RPBE)", "signs": "agree"}, "desorption": {"about": "Whole, by detailed balance with an ideal gas, assuming that every collision sticks with no barrier, on 15 sites a nm². It may react sooner. The adsorbate's atoms vibrate harmonically on a rigid slab, with imaginary modes and those under 50 cm⁻¹ raised to that, which understates the entropy of what is loosely bound.", "°C": [200, 300, 400], "rev-vdW-DF2_zero_point_change_on_adsorbing_eV": 0.04, "free_energy_of_adsorption_at_10_Pa_eV": {"rev-vdW-DF2": [-1.5, -1.19, -0.87], "r²SCAN+rVV10": [-1.73, -1.41, -1.1], "optB88-vdW": [-1.46, -1.15, -0.83], "RPBE": [0.19, 0.51, 0.82]}, "log10_rate_constant_per_s": {"rev-vdW-DF2": [-12.4, -6.8, -3.0], "r²SCAN+rVV10": [-14.7, -8.8, -4.6], "optB88-vdW": [-11.9, -6.5, -2.7], "RPBE": [5.7, 8.1, 9.7], "range": [20.4, 16.9, 14.3], "range_without_RPBE": [2.8, 2.3, 1.9]}}, "in_rev-vdW-DF2": {"bonded": "W to 5 Si and 2 W; Cl to 1 Si (×2); O to 1 Si and 1 W", "bonds_to_the_slab_Å": {"W1–Si(s)": [2.54, 2.56, 2.61, 2.66, 2.66], "W1–W(s)": [3.13, 3.19], "Cl2–Si(s)": [2.22], "Cl3–Si(s)": [2.2], "O5–Si(s)": [1.71], "O5–W(s)": [2.08]}, "own_bonds_Å": {"W1–Cl2": 2.61, "W1–Cl3": 2.67, "W1–Cl4": 2.43, "W1–O5": 2.12}, "bader_charge_e": -2.24, "bader_charges_e": {"W1": 0.95, "Cl2": -0.63, "Cl3": -0.65, "Cl4": -0.56, "O5": -1.35}, "work_function_eV": {"clean": 4.63, "with_it": 5.2}, "d_band_centre_of_the_bonded_atoms_when_clean_eV": -0.31, "largest_move_of_a_slab_atom_Å": 1.48, "wavenumbers_cm-1": "68 79 86 104 120 140 147 161 189 264 269 292 428 485 573", "poses_and_their_eV_above_it_on_the_structures_mesh": [["W to 5 Si and 2 W; Cl to 1 Si (×2); O to 1 Si and 1 W", 0.0], ["W to 5 Si and 2 W; Cl to 1 Si (×2); O to 1 Si and 1 W", 0.1], ["W to 3 Si and 1 W; Cl to 1 Si; O to 1 Si", 0.18]], "structure_Å": "W1 0.00 0.00 0.72; Cl2 -2.18 0.04 2.16; Cl3 0.80 -2.03 2.27; Cl4 0.54 1.61 2.46; O5 2.02 0.49 0.33; Si(s) -0.11 -0.03 -1.82; W(s) -0.90 2.38 -1.20; W(s) 2.30 -0.88 -1.21; Si(s) -1.67 -1.68 -0.50; Si(s) 1.45 1.90 -0.45; Si(s) -2.37 0.74 0.06; Si(s) 0.71 -2.44 0.11"}, "doubts": ["Some of these results are doubtful; see the notes after them."], "notes_on_the_results": {"doubts": ["It moves an atom of the slab by 1.48 Å, so it doesn't simply lie on the face as that was cut.", "In DFT 2 of its 5 starts didn't stay whole, and the lowest of those became WOCl2* + Cl*, so this minimum may be a high and short-lived one, whose energy is no guide to how strongly the face binds it."]}, "run_times": ["a search for a fragment's poses with the learned potential PET-MAD (89 atoms): 743 s on 16 vCPUs (AMD EPYC).", "relaxations with a learned potential, and not DFT (89 atoms): 25 s on one shared H100.", "rev-vdW-DF2 relaxation of a slab, 6 runs (84 to 89 atoms): 26 to 221 s each on 16 vCPUs (AMD EPYC).", "rev-vdW-DF2 single point on a slab, with a search for lower electronic states, 3 runs (84 to 89 atoms): 16 to 297 s each on 16 vCPUs (AMD EPYC).", "r²SCAN+rVV10 single point on a slab, with a search for lower electronic states, 2 runs (84 to 89 atoms): 82 to 179 s each on 16 vCPUs (AMD EPYC).", "optB88-vdW single point on a slab, with a search for lower electronic states, 2 runs (84 to 89 atoms): 29 to 56 s each on 16 vCPUs (AMD EPYC).", "RPBE single point on a slab, with a search for lower electronic states, 2 runs (84 to 89 atoms): 19 to 39 s each on 16 vCPUs (AMD EPYC).", "rev-vdW-DF2 force constants of an adsorbate by finite differences in the DFT code (89 atoms): 479 s on 16 vCPUs (AMD EPYC)."]}